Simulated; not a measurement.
{"series": "Zr on B's site in different crystals", "what_changes": "the host, in order of its band gap", "about": "These values are gathered from the members' own records, and the series may have further members that aren't given here. A pair of members is compared in the methods that have both. The methods disagree on it if two put it in opposite orders, each by more than any stated margin, and it's otherwise too close to tell if one is within that margin. Signs are counted likewise. A percentage is null where the mean size is within the margin. Agreement between methods doesn't show that they're right.", "quantities": [{"quantity": "the donor level, at which it stops being positive, in eV below the conduction-band bottom", "methods_and_checks": ["Each member is one guest atom in a supercell at one k-point, corrected for the cell's size, and usually by a larger cell in r²SCAN, which in narrow gaps has four. With VASP its structures were searched for in PBEsol and relaxed in r²SCAN, with rVV10 where that is named. The hybrids HSE06 and DD-RSH-CAM, in our DFT code, start mainly from those and from each other's, and r²SCAN's levels are set against HSE06's band edges, so the three aren't independent. Spin–orbit coupling is left out. Where an element has several sites, members may be on different ones. A value that isn't settled is left out, and the members' own records have further doubts. On 104 measured levels r²SCAN was 14% of the gap off on average, which passed our mark. It missed on 3d metals on a site and in Ge. On 105 measured levels HSE06 was 13% of the gap off on average, which passed our mark. It missed on 3d metals on a site, on interstitials and in Ge. On 98 measured levels DD-RSH-CAM was 16% of the gap off on average, which passed our mark. It missed on 3d metals on a site, on interstitials, in Ge, on single acceptors, on interstitial hydrogen and on 3d metals. The tests of the method as it's run here weren't blind: the calculation, and our rules for which values count, were refined after results on those cases had been seen, though nothing was fitted to them. In earlier blind tests against measurement, all three passed our mark on hydrogen and missed it on single donors, and r²SCAN passed it on 3d metals and missed it on single acceptors. A level in the gap is never negative, so the tally of signs says nothing here."], "members": [{"member": "BAs (F-43m)", "note": "It isn't settled in r²SCAN.", "HSE06": 0.54, "DD-RSH-CAM": 0.53}, {"member": "BP (F-43m)", "r²SCAN": 0.24, "HSE06": 0.31, "DD-RSH-CAM": 0.33}, {"member": "Al7BN8 (Cm)", "r²SCAN": 0.84, "HSE06": 0.97, "DD-RSH-CAM": 1.25}, {"member": "BN (P6_3/mmc)", "r²SCAN+rVV10": 1.85, "HSE06": 1.83, "DD-RSH-CAM": 2.32}, {"member": "BN (F-43m)", "r²SCAN": 0.92, "HSE06": 1.1, "DD-RSH-CAM": 1.38}], "agreement": {"margin": 0.05, "all methods": {"on_each_member's_sign": {"agree": 5, "disagree": 0}, "on_each_pair's_order": {"agree": 10, "disagree": 0}}, "DD-RSH-CAM against HSE06": {"on_each_member's_sign": {"agree": 5, "disagree": 0}, "on_each_pair's_order": {"agree": 10, "disagree": 0}, "mean_difference": 0.212, "mean_absolute_difference_as_percent_of_the_mean_size": 22.7, "mean_absolute_difference_in_changes_between_members_as_percent_of_their_mean_size": 35.0}, "r²SCAN against HSE06": {"on_each_member's_sign": {"agree": 3, "disagree": 0}, "on_each_pair's_order": {"agree": 3, "disagree": 0}, "mean_difference": -0.127, "mean_absolute_difference_as_percent_of_the_mean_size": 16.0, "mean_absolute_difference_in_changes_between_members_as_percent_of_their_mean_size": 13.9}}}, {"quantity": "the acceptor level, at which it turns negative, in eV above the valence-band top", "methods_and_checks": ["Each member is one guest atom in a supercell at one k-point, corrected for the cell's size, and usually by a larger cell in r²SCAN, which in narrow gaps has four. With VASP its structures were searched for in PBEsol and relaxed in r²SCAN, with rVV10 where that is named. The hybrids HSE06 and DD-RSH-CAM, in our DFT code, start mainly from those and from each other's, and r²SCAN's levels are set against HSE06's band edges, so the three aren't independent. Spin–orbit coupling is left out. Where an element has several sites, members may be on different ones. A value that isn't settled is left out, and the members' own records have further doubts. On 104 measured levels r²SCAN was 14% of the gap off on average, which passed our mark. It missed on 3d metals on a site and in Ge. On 105 measured levels HSE06 was 13% of the gap off on average, which passed our mark. It missed on 3d metals on a site, on interstitials and in Ge. On 98 measured levels DD-RSH-CAM was 16% of the gap off on average, which passed our mark. It missed on 3d metals on a site, on interstitials, in Ge, on single acceptors, on interstitial hydrogen and on 3d metals. The tests of the method as it's run here weren't blind: the calculation, and our rules for which values count, were refined after results on those cases had been seen, though nothing was fitted to them. In earlier blind tests against measurement, all three passed our mark on hydrogen and missed it on single donors, and r²SCAN passed it on 3d metals and missed it on single acceptors. A level in the gap is never negative, so the tally of signs says nothing here."], "members": [{"member": "BAs (F-43m)", "note": "None is counted, though there may be one, in each method."}, {"member": "BP (F-43m)", "note": "None was found in each method."}, {"member": "Al7BN8 (Cm)", "r²SCAN": 5.04, "HSE06": 4.93, "DD-RSH-CAM": 5.56}, {"member": "BN (P6_3/mmc)", "r²SCAN+rVV10": 4.49, "HSE06": 4.55, "DD-RSH-CAM": 5.3}, {"member": "BN (F-43m)", "note": "None was found in each method."}], "agreement": {"margin": 0.05, "all methods": {"on_each_member's_sign": {"agree": 2, "disagree": 0}, "on_each_pair's_order": {"agree": 1, "disagree": 0}}, "DD-RSH-CAM against HSE06": {"on_each_member's_sign": {"agree": 2, "disagree": 0}, "on_each_pair's_order": {"agree": 1, "disagree": 0}, "mean_difference": 0.69, "mean_absolute_difference_as_percent_of_the_mean_size": 14.6, "mean_absolute_difference_in_changes_between_members_as_percent_of_their_mean_size": 31.6}}}, {"quantity": "formation energy from the elements at 0 K, with the Fermi level in mid-gap, in eV", "methods_and_checks": ["The guest comes from its element at 0 K, and any atom that it replaces returns to its own, so no compound limits their chemical potentials. The Fermi level is in the middle of HSE06's gap, and each method has its own lowest charge there. The elements have r²SCAN's structures and magnetic orders in each method, but for weak moments and moves worth under 0.05 eV, and any change that r²SCAN found in a larger supercell is added in each. Unless it's noted otherwise, the r²SCAN and rev-vdW-DF2 values are VASP's, shifted by our DFT code's difference from it on single points in r²SCAN. The HSE06 value comes from the same code and supercells as its levels, with no dispersion forces. The rev-vdW-DF2 value comes from single points in VASP on r²SCAN's structures and spins, at each charge within 0.5 eV of the lowest in r²SCAN. HSE06's and rev-vdW-DF2's formation energies haven't been checked against measurements."], "members": [{"member": "BAs (F-43m)", "note": "HSE06's value rests on elemental Zr, and a hybrid is poorly suited to a metal with partly filled d bands.", "r²SCAN": 3.67, "HSE06": 3.72, "rev-vdW-DF2": 3.72}, {"member": "BP (F-43m)", "note": "HSE06's value rests on elemental Zr, and a hybrid is poorly suited to a metal with partly filled d bands.", "r²SCAN": 4.62, "HSE06": 4.64, "rev-vdW-DF2": 4.63}, {"member": "Al7BN8 (Cm)", "note": "HSE06's value rests on elemental Zr, and a hybrid is poorly suited to a metal with partly filled d bands.", "r²SCAN": -2.41, "HSE06": -2.37, "rev-vdW-DF2": -1.81}, {"member": "BN (P6_3/mmc)", "note": "HSE06's value rests on elemental Zr, and a hybrid is poorly suited to a metal with partly filled d bands.", "r²SCAN+rVV10": 3.51, "HSE06": 3.77, "rev-vdW-DF2": 3.73}, {"member": "BN (F-43m)", "note": "HSE06's value rests on elemental Zr, and a hybrid is poorly suited to a metal with partly filled d bands.", "r²SCAN": 8.6, "HSE06": 8.6, "rev-vdW-DF2": 8.79}], "agreement": {"margin": 0.1, "all methods": {"on_each_member's_sign": {"agree": 5, "disagree": 0}, "on_each_pair's_order": {"agree": 9, "disagree": 0, "too_close_to_tell": 1}}, "rev-vdW-DF2 against HSE06": {"on_each_member's_sign": {"agree": 5, "disagree": 0}, "on_each_pair's_order": {"agree": 9, "disagree": 0, "too_close_to_tell": 1}, "mean_difference": 0.14, "mean_absolute_difference_as_percent_of_the_mean_size": 3.5, "mean_absolute_difference_in_changes_between_members_as_percent_of_their_mean_size": 6.1}, "r²SCAN against HSE06": {"on_each_member's_sign": {"agree": 4, "disagree": 0}, "on_each_pair's_order": {"agree": 6, "disagree": 0}, "mean_difference": -0.0275, "mean_absolute_difference_as_percent_of_the_mean_size": 0.6, "mean_absolute_difference_in_changes_between_members_as_percent_of_their_mean_size": 0.5}}}]}